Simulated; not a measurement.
{"formula": "BaPtZn2Ga", "space_group": "Imm2", "property": "optical response and colour of a metal", "method": {"name": "r²SCAN", "program": "dft", "known_error": "In our tests on 21 metals, its reflectance near 633 nm missed the measured one by 4 percentage points in the median, but by 19 to 28 in copper, TiN and AuAl₂, and in an earlier test by 38 in VN."}, "notes": ["The spectrum is that of independent particles, without local fields or spin–orbit coupling. The free electrons' damping isn't calculated, but taken as 0.1 eV. The transitions between bands are smeared by 0.1 eV, and their lifetimes, which would smooth peaks and dips, are left out.", "A reflectance is a flat surface's at normal incidence, and the colour is that of its mirror reflection in daylight. They and ε are means over polarisations. The film is free-standing and has that mean ε, and the sunlight is AM1.5G. The sphere is far smaller than the wavelength, and a value for a range is a mean over photon energy.", "The lowest plasmon is taken as the first energy at which ε₁ rises through zero with an ε₂ under 2, or under 5 if that zero is sharp. The strongest peak of energy loss can lie far higher. Over 8 eV ε₁ often grazes zero, so the plasmon can be many eV wide, and another zero could have counted. Its energy hasn't been tested against measurement."], "values": {"unscreened_plasma_energy_of_free_electrons_eV": 4.75, "least_unscreened_plasma_energy_over_polarisations_eV": 3.38, "polarisation_of_plasmon_and_onset": "along a", "lowest_plasmon_eV": 11.25, "interband_onset_eV": null, "reflectance_percent": {"450 nm": 55, "550 nm": 68, "633 nm": 68, "650 nm": 68}, "permittivity_at_633_nm": {"ε1": -12, "ε2": 18}, "interband_ε2": {"0.5 eV": 72, "0.75 eV": 50, "1 eV": 40, "1.25 eV": 33, "1.5 eV": 28, "2 eV": 17, "3 eV": 7.9, "5 eV": 4.1}, "plasmonic_quality_−ε1/ε2_at_633_nm": 0.68, "colour_CIELAB": {"L*": 86, "a*": -4, "b*": 9, "C*": 10}, "sunlight_absorbed_by_an_opaque_piece_percent": 32, "daylight_through_a_10_nm_film_percent": 29, "width_of_hyperbolic_range_eV": 0.0, "absorption_of_a_small_sphere_in_water_um2_per_um3": {"400 to 700 nm": 24, "700 to 1350 nm": 4.0}, "mean_interband_ε2_from_800_to_2500_nm": 42}, "structure": {"cell": {"a": 4.407, "b": 4.544, "c": 10.742}, "sites": [["Ba", "2a", 0, 0, 0], ["Pt", "2a", 0, 0, 0.3738], ["Zn", "2a", 0, 0, 0.6171], ["Zn", "2b", 0, 0.5, 0.2547], ["Ga", "2b", 0, 0.5, 0.7541]], "relaxed_in": "r²SCAN", "starting_structure": "a calculated one from the Alexandria database"}, "ground_state": {"method": "r²SCAN", "program": "dft", "energy_above_hull_meV_per_atom": 80, "magnetic_order": "none"}, "notes_on_the_results": {"notes": ["The free electrons' plasma energy is 4.75 eV (5.7 along a, 4.8 along b and 3.4 along c). The plasmon is given for light polarised along a, where the crystal conducts best. With the transitions between bands, the lowest plasmon lies at 11.25 eV, where that polarisation's ε₁ rises through zero and ε₂, with the free electrons' part, is 1.1.", "For light polarised along a, the ε₂ of the transitions between bands is already over 1 at 0.3 eV, the lowest energy that is looked at, so no onset is given. A clear window, in which it stays under 1 just above the plasmon, is looked for only where the plasmon lies under 5 eV.", "At 633 nm, depending on the polarisation, it reflects 70% along a, 63% along b and 70% along c, a contrast of 7 points.", "The absorption of a small sphere of it in water has no strong, clear peak between 0.5 and 5 eV, but rises to 106 μm² per μm³ by 5 eV. The sphere's plasmon needs ε₁ near −3.5 and a small ε₂.", "From 0.72 eV to 1.29 eV, ε₁ is negative for one polarisation and positive for another, and that is the widest of several such stretches. But to count as hyperbolic it has to be larger in size than ε₂ in both, and no such range is 0.05 eV wide. Within that stretch it comes nearest at 1.16 eV, where ε is −34 + 31i along a, −14 + 36i along b and 3.2 + 40i along c."]}, "run_times": {"this_property": ["r²SCAN single point with independent-particle optics (5 atoms, 576 k-points, 76 bands, k·p interpolation between the k-points): 79 s on 4 vCPUs (AMD EPYC)."]}}